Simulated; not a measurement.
{"formula": "Y2AgHg", "space_group": "Fm-3m", "property": "relaxed structure and formation energy", "method": {"name": "r²SCAN", "program": "our DFT code", "known_error": "On alloys and other crystals with few anions or none in our tests, it missed measured formation enthalpies by 0.05 eV per atom and volumes by 1.5% on average. Its competing phases and elements may have used any of our builds. Put on one zero, their energies agreed within 0.13 meV per atom in nine of ten, but about one magnetic run in fifty ended in another state."}, "notes": ["A learned potential took the relaxation's first steps, and DFT finished it. No distortion of lower symmetry was looked for, except any that an order of spins or orbitals brings, so the crystal may be unstable against one.", "The values with spin–orbit coupling rest on a further run, with no atom moved. All the others leave it out. In our tests on six compounds, our DFT code and VASP differed by 0.01 eV per atom on average in the coupling's effect on the formation energy.", "The hull is built from a list of measured and predicted phases of these elements, in the same method. Most of those were relaxed by a learned potential and then loosely by DFT, which in a few left the potential's cell as it was.", "In our tests the cohesive energies of 22 transition metals missed by 0.4 eV per atom on average, and a compound carries its elements' errors in proportion.", "The states at the Fermi level are averaged over about 0.1 eV.", "Our list of phases has no other structure of this formula, so none was compared.", "The relaxed crystal is itself among the listed phases, one from the Materials Project."], "values": {"formation_energy_eV_per_atom": -0.462, "energy_above_hull_meV_per_atom": 0, "cohesive_energy_eV_per_atom": 3.36, "band_gap_eV": 0.0, "states_at_fermi_level_per_eV_per_atom": 0.75, "unenhanced_sommerfeld_coefficient_mJ_per_K2_per_mol_of_atoms": 1.76, "density_g_per_cm3": 8.2, "volume_Å3_per_atom": 24.61, "magnetic_order": "none", "formation_energy_with_spin_orbit_eV_per_atom": -0.502, "band_gap_with_spin_orbit_eV": 0.0, "states_at_fermi_level_with_spin_orbit_per_eV_per_atom": 0.79, "dimensions_of_bonding": 3, "is_polar": false, "nearest_neighbours_Å": {"Y–Ag": 3.17, "Y–Hg": 3.17}, "neighbours": {"Y": "4 Hg at 3.17 Å, 4 Ag at 3.17 Å and 6 Y at 3.66 Å", "Ag": "8 Y at 3.17 Å and 6 Hg at 3.66 Å", "Hg": "8 Y at 3.17 Å and 6 Ag at 3.66 Å"}, "lowest_mixture_of_other_formulas": [{"formula": "Y3AgHg2", "space_group": "P-3m1", "share_of_atoms": 0.5, "formation_energy_eV_per_atom": -0.505, "structure_is_from": "Alexandria"}, {"formula": "Y3Ag2Hg", "space_group": "P-3m1", "share_of_atoms": 0.5, "formation_energy_eV_per_atom": -0.417, "structure_is_from": "Alexandria"}], "energy_above_that_mixture_meV_per_atom": -1}, "structure": {"cell": {"a": 7.329}, "sites": [["Y", "8c", 0.25, 0.25, 0.25], ["Ag", "4a", 0, 0, 0], ["Hg", "4b", 0.5, 0.5, 0.5]], "relaxed_in": "r²SCAN", "before_relaxation": {"source": "a calculated one from the Materials Project", "space_group": "Fm-3m", "cell": {"a": 7.333}, "sites": [["Y", "8c", 0.25, 0.25, 0.25], ["Ag", "4a", 0, 0, 0], ["Hg", "4b", 0.5, 0.5, 0.5]]}}, "notes_on_the_results": {"notes": ["The formation energy is relative to hcp Y (ferromagnetic in r²SCAN, unlike the real metal; the moments lower that metal by about 40 meV per Y atom), fcc Ag and solid Hg.", "No lower state came from starting with parallel or opposed spins."]}, "run_times": {"relaxation_and_ground_state": ["The learned potential PET-MAD, first guess at the structure, which DFT may not use (4 atoms): 12 s on 4 vCPUs (AMD EPYC).", "Our DFT code, r²SCAN single point, 17 runs: from 3 s (4 atoms, 8×8×8 k-mesh, light settings) to 17 s (8 atoms, 256 k-points, spin-polarised, light settings) on 4 vCPUs, summing to 2.6 min.", "Our DFT code, r²SCAN relaxation, 2 runs (4 atoms): 6 s (7×7×7 k-mesh, 3 steps) and 12 s (13×13×13 k-mesh, 4 steps) on 4 vCPUs.", "Our DFT code, r²SCAN single point with band energies (4 atoms, 432 k-points, bands at 96 k-points): 10 s on 4 vCPUs (Intel Xeon Platinum 8488C).", "Our DFT code, r²SCAN single point with density of states (4 atoms, 11×11×11 k-mesh): 11 s on 4 vCPUs (Intel Xeon Platinum 8488C).", "Our DFT code, r²SCAN+SOC single point with density of states (4 atoms, 11×11×11 k-mesh): 32 s on 4 vCPUs (Intel Xeon Platinum 8375C).", "Together these used 16 vCPU-minutes."]}}